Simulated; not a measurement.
{"formula": "Fr3Br2Cl", "space_group": "P-3m1", "property": "spin–orbit splittings at the band edges", "method": {"name": "r²SCAN with spin–orbit coupling", "program": "dft", "known_error": "In our tests on 11 semiconductors with no atom heavier than tellurium, r²SCAN's split-off energies were typically 5% under the measured ones (in Carrier and Wei, arXiv:cond-mat/0403409), while its gaps are usually too narrow, and its spin splittings have had only one test against measurement (Sakano et al., arXiv:1205.3005)."}, "notes": ["The bands, and so the gap, were made self-consistent with spin–orbit coupling, with no atom moved.", "The crystal has an inversion, which with time reversal keeps every level twofold, so no band's spins are split.", "The remaining notes are on the crystal's structure and ground state.", "Nearly all the compounds of Fr from which the hull is built are copies of like elements' compounds, so a missing competing phase is likelier than usual.", "The gap of a halide in r²SCAN+rVV10 is typically 25 to 35% too narrow, by our tests.", "With spin–orbit coupling a gap in r²SCAN+rVV10 is usually too narrow, so it needn't be nearer the real one than the gap without."], "structure": {"cell": {"a": 5.136, "c": 12.593}, "sites": [["Fr", "1a", 0, 0, 0], ["Fr", "2d", "1/3", "2/3", 0.3449], ["Br", "2d", "1/3", "2/3", 0.8274], ["Cl", "1b", 0, 0, 0.5]], "relaxed_in": "r²SCAN+rVV10", "starting_structure": "a guess, made by putting other elements into another crystal's structure, with its cell estimated from like compounds, by learned potentials and a fit to DFT's volumes"}, "values": {"r²SCAN_gap_without_the_coupling_eV": 4.55, "r²SCAN_gap_with_the_coupling_eV": 4.33, "valence_top_at": "M", "conduction_bottom_at": "Γ", "valence_spin_splitting_meV": 0, "valence_spin_splitting_coefficient_α_eV_Å": 0, "conduction_spin_splitting_meV": 0, "conduction_spin_splitting_coefficient_α_eV_Å": 0}, "ground_state": {"method": "r²SCAN+rVV10", "program": "dft", "energy_above_hull_meV_per_atom": 54, "magnetic_order": "none"}, "notes_on_the_results": {"notes": ["Without the coupling, neither edge is a threefold level that lies clear of the other bands, so no split-off energy is given."]}, "run_times": {"this_property": ["r²SCAN single point, 2 runs (6 atoms): 7 s (50 k-points) and 11 s (144 k-points) on 4 vCPUs (Intel Xeon).", "r²SCAN single point with band energies, 2 runs (6 atoms, 50 k-points): 10 s (bands at 16 k-points) and 16 s (bands at 51 k-points) on 4 vCPUs.", "r²SCAN+SOC single point with band energies (6 atoms, 50 k-points, with a search for the band edges over many further k-points): 2.7 min on 16 vCPUs (Intel Xeon).", "Together these used 46 vCPU-minutes."]}}